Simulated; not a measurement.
{"formula": "CdZnS2", "space_group": "Pmc2_1", "property": "Raman spectrum", "method": {"name": "harmonic modes at Γ, from force constants, Born charges and Raman tensors by perturbation theory in r²SCAN, with Placzek's formula for a powder's areas at 532 nm and 300 K, off resonance", "program": "The DFT code, with our own scripts for the modes, their symmetries and their areas", "known_error": "In our tests on 40 insulators, half of 110 measured Raman lines were met within 1.4%, and nine in ten within 7%; the line of largest area was the one that is measured strongest in 8 of 10 crystals (whose spectra we took from memory), and no efficiency was set against a measured one."}, "notes": ["Strongest means of largest area. Widths aren't calculated, and a narrow line may stand taller.", "Only a few kinds of bond are examined in naming a mode's motion, so it may also stretch others.", "Stability away from Γ wasn't calculated.", "The remaining notes are on the crystal's structure and ground state.", "The gap in r²SCAN is typically 20 to 30% too narrow, by our tests."], "caution": "Some of these results are doubtful; see the notes after them.", "structure": {"cell": {"a": 3.951, "b": 6.937, "c": 6.516}, "sites": [["Cd", "2a", 0, 0.1718, 0], ["Zn", "2b", 0.5, 0.338, 0.4961], ["S", "2a", 0, 0.1803, 0.3903], ["S", "2b", 0.5, 0.3533, 0.8548]], "relaxed_in": "r²SCAN", "starting_structure": "a calculated one from the Alexandria database"}, "values": {"lines_allowed_by_symmetry": 21, "strongest_line_cm-1": 295, "strongest_line_percent_of_area": 28, "strongest_line_efficiency_1e-9_per_cm_per_sr": 64, "total_efficiency_1e-9_per_cm_per_sr": 230, "lines": [{"frequency_cm-1": 46, "symmetry": "A2", "area_percent_of_strongest": null, "kinetic_energy_and_motion": "Cd 84%, S 16%"}, {"frequency_cm-1": 53, "symmetry": "A1", "area_percent_of_strongest": 32, "kinetic_energy_and_motion": "Cd 62%, Zn 20%, S 18%"}, {"frequency_cm-1": 65, "symmetry": "A2", "area_percent_of_strongest": 6, "kinetic_energy_and_motion": "Zn 75%, S 25%"}, {"frequency_cm-1": 70, "symmetry": "B1", "area_percent_of_strongest": 25, "kinetic_energy_and_motion": "Zn 47%, Cd 38%, S 15%"}, {"frequency_cm-1": 75, "symmetry": "B2", "area_percent_of_strongest": 3, "kinetic_energy_and_motion": "Cd 65%, Zn 21%"}, {"frequency_cm-1": 93, "symmetry": "A1", "area_percent_of_strongest": 38, "kinetic_energy_and_motion": "Zn 54%, Cd 34%"}, {"frequency_cm-1": 146, "symmetry": "B2", "area_percent_of_strongest": 2, "kinetic_energy_and_motion": "Cd 48%, Zn 42%"}, {"frequency_cm-1": 169, "symmetry": "A1", "area_percent_of_strongest": 3, "kinetic_energy_and_motion": "Zn 58%, Cd 39%"}, {"frequency_cm-1": 174, "symmetry": "B2", "area_percent_of_strongest": "<1", "kinetic_energy_and_motion": "Zn 70%, Cd 25%"}, {"frequency_cm-1": 243, "symmetry": "B1", "area_percent_of_strongest": 15, "kinetic_energy_and_motion": "S 73%, Zn 16%; stretches Zn–S"}, {"frequency_cm-1": 245, "symmetry": "A1", "area_percent_of_strongest": 18, "kinetic_energy_and_motion": "S 75%, Zn 15%"}, {"frequency_cm-1": 253, "symmetry": "A2", "area_percent_of_strongest": 13, "kinetic_energy_and_motion": "S 83%"}, {"frequency_cm-1": 256, "symmetry": "B2", "area_percent_of_strongest": 13, "kinetic_energy_and_motion": "S 72%, Zn 21%; stretches Zn–S"}, {"frequency_cm-1": 261, "symmetry": "A2", "area_percent_of_strongest": 14, "kinetic_energy_and_motion": "S 76%, Zn 22%; stretches Zn–S"}, {"frequency_cm-1": 263, "symmetry": "A1", "area_percent_of_strongest": 23, "kinetic_energy_and_motion": "S 79%; stretches Zn–S"}, {"frequency_cm-1": 272, "symmetry": "B2", "area_percent_of_strongest": 2, "kinetic_energy_and_motion": "S 86%"}, {"frequency_cm-1": 279, "symmetry": "B1", "area_percent_of_strongest": 6, "kinetic_energy_and_motion": "S 85%; stretches Zn–S"}, {"frequency_cm-1": 295, "symmetry": "A1", "area_percent_of_strongest": 100, "kinetic_energy_and_motion": "S 96%; stretches Zn–S"}, {"frequency_cm-1": 307, "symmetry": "B2", "area_percent_of_strongest": 12, "kinetic_energy_and_motion": "S 90%; stretches Zn–S"}, {"frequency_cm-1": 322, "symmetry": "A1", "area_percent_of_strongest": 32, "kinetic_energy_and_motion": "S 90%; stretches Zn–S"}, {"frequency_cm-1": 324, "symmetry": "B2", "area_percent_of_strongest": 7, "kinetic_energy_and_motion": "S 96%; stretches Zn–S"}], "optical_modes_by_where_symmetry_allows_them": {"Raman": "4A2", "Raman and infrared": "7A1 + 3B1 + 7B2"}, "mean_electronic_permittivity": 5.42}, "ground_state": {"method": "r²SCAN", "program": "dft", "energy_above_hull_meV_per_atom": 13, "magnetic_order": "none"}, "notes_on_the_results": {"notes": ["Its lines under 50 cm⁻¹ aren't counted among the strongest, in the shares or in the efficiencies. They lie close to the laser's own line, and their areas go nearly as the inverse square of an unsure frequency. As calculated, and in percent of the strongest line above 50 cm⁻¹, the area is 90 at 46 cm⁻¹.", "In the vibration at 295 cm⁻¹, with the largest move of an atom taken as 0.1 Å, the first-order changes of length include −0.02 to +0.10 Å for Zn–S (2.33 to 2.36 Å long, and changing most at 2.34) and −0.06 to −0.05 Å for Cd–S (2.53 to 2.54 Å long).", "With a least direct gap of only 2.01 eV in r²SCAN, the Raman strengths are rough, and in our test a gap of 1.2 eV gave ZnO the wrong strongest line. They grow fast as a gap narrows, so any error in the gap shows in them, and a laser of 2.33 eV that is near the real gap, or above it, gives other strengths, by resonance.", "Polar modes are given at their transverse frequencies, with only the Raman area that is scattered within about 15 cm⁻¹ of those. Their longitudinal and oblique waves scatter at other frequencies, up to 333 cm⁻¹, and are left out of the lines, the total and the shares."]}, "run_times": {"this_property": ["r²SCAN DFPT Γ-point phonons, permittivity and Born charges with their ground state (8 atoms, 90 k-points, further k-points of its own for the field's response): 36 s on 16 vCPUs (AMD EPYC).", "r²SCAN DFPT Raman tensors and χ⁽²⁾ with their ground state (8 atoms, 96 k-points, 539-point k-mesh for the density and further k-points of its own for the field's response): 2.9 min on 16 vCPUs (AMD EPYC).", "Together these used 56 vCPU-minutes."]}}